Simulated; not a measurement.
{"formula": "LaBiO4", "space_group": "C2/c", "property": "point defect", "of": {"defect": "La on Bi's site"}, "method": {"name": "HSE06 supercell at one k-point, with the atoms held where r²SCAN left them after a search in PBEsol, and corrected for its size", "program": "VASP 6.6.1, with our DFT code for the band gap and the permittivities, and pydefect 0.10.1 for the correction", "known_error": "This sort of defect wasn't checked systematically, but donors' levels deeper than 0.1 eV were 0.3 eV from measured ones on average, and anion vacancies' 0.5 eV."}, "notes": ["Charges from +2 to −2 were calculated, in a supercell of 60 atoms whose images lie 10.5 Å apart. There, at one mean-value k-point, away from Γ, VASP relaxed 20 defect structures with PBEsol, and then, with r²SCAN, the best at each charge that the defect held. A relaxation stops, often at its first step in the second functional, once it is predicted to gain under 4 meV more in the first or 8 meV in the second, and that gain is counted. One that runs out of steps may have up to 50 meV left. The size correction (after Kumagai and Oba) uses a static permittivity of 14 to 22 by axis.", "Where La has a partly filled d or f shell, its levels are less sure, since its structures and spins come from semilocal functionals, and a hybrid too can misplace such a shell.", "This La has no valence electron left to give once the defect's charge is −2, so at +2 the further holes are on the host's atoms. Only the nearest neighbours are listed, so longer bonds may be left out.", "In such a compound of Bi, HSE06's gap may be too wide as well as too narrow, and the levels' depths err with it.", "The remaining notes are on the crystal's structure and ground state.", "The gap in r²SCAN is typically 20 to 30% too narrow, by our tests."], "caution": "Some of these results are doubtful; see the notes after them.", "values": {"host_band_gap_eV": 2.45, "stable_charges": null, "transition_levels": [{"charges": "+2/+1", "above_valence_band_eV": 1.34, "below_conduction_band_eV": 1.11}, {"charges": "+1/-2", "above_valence_band_eV": null, "below_conduction_band_eV": null}]}, "structure": {"cell": {"a": 7.433, "b": 11.575, "c": 5.333, "beta": 128.98}, "sites": [["La", "4e", 0, 0.139, 0.25], ["Bi", "4e", 0, 0.5952, 0.25], ["O", "8f", 0.159, 0.2882, 0.6624], ["O", "8f", 0.2306, 0.4706, 0.2215]], "relaxed_in": "r²SCAN", "starting_structure": "a calculated one from the Open Quantum Materials Database"}, "ground_state": {"method": "r²SCAN", "program": "our DFT code", "energy_above_hull_meV_per_atom": 18, "magnetic_order": "none"}, "notes_on_the_results": {"notes": ["VASP then ran HSE06 on five of the defect's structures and on the perfect cell, with the atoms held. Those are the states that were stable in r²SCAN or might become so, with any other spin that lay lowest in PBEsol but that neither of the two could hold, and the hybrid hasn't tested any other charge. The valence-band top is the perfect cell's highest level, moved by r²SCAN's step from its k-point to the true top, and the gap of 2.5 eV is HSE06's by our DFT code. These values leave out spin–orbit coupling, which widens the ground state's gap by 0.03 eV.", "The study in r²SCAN has these doubts. The closed shell at a charge of 0 came out unstable beside a stable open one, from whose structure it wasn't started. So a lower form or spin of it may have been missed, and its energy and levels aren't settled. That charge may be the lowest in mid-gap, so the energy there isn't settled. The hybrid ran only on its structures, so a level beside a charge of 0 isn't settled here either.", "As the Fermi level rises through the gap, the defect's charge seems to go from +2 to +1, then −2. (+2/+1) lies 1.34 eV above the valence-band top and 1.11 eV below the conduction-band bottom. (+1/−2) isn't settled, and came out 1.41 eV above the valence-band top and 1.04 eV below the conduction-band bottom. It takes more than one electron at once (negative U), and there the charge 0 lies 0.26 eV higher and −1 lies 0.32 eV higher.", "Counting from the valence-band top, the study from r²SCAN's energies, in the same gap, has (+2/+1) at 1.05 eV; (+1/−2) at 1.41 eV. Not all of that study's levels are settled.", "At a charge of −2, it has 6 O at 2.23 to 2.66 Å, where Bi had 6 O at 2.03 to 2.32 Å, and lies 0.3 Å off the site. At a charge of +1, with one unpaired electron and 53% of the atoms' spin on one O, it has 6 O at 2.30 to 2.47 Å, where Bi had 6 O at 2.03 to 2.32 Å, and one O atom has moved 2.2 Å off its site, and two O have formed a bond of 1.40 Å. At a charge of +2, it has 6 O at 2.27 to 2.51 Å, where Bi had 6 O at 2.03 to 2.32 Å, and one O atom has moved 2.1 Å off its site, and two O have formed a bond of 1.44 Å.", "At a charge of +1, HSE06 leaves a force of 1.7 eV/Å, net of any in the perfect cell, on an atom, so that state might gain up to some tenths of an eV by relaxing.", "The remaining notes are on the crystal's structure and ground state.", "The crystal lies 18 meV per atom above another structure of this formula, one from our own calculations in space group P2_1/c."]}, "run_times": {"this_property": ["Our DFT code, r²SCAN single point (12 atoms, 48 k-points): 10 s on 4 vCPUs (AMD EPYC).", "Our DFT code, HSE06 single point with band energies (12 atoms, 90 k-points, bands at 1 k-point): 98 s on 16 vCPUs (AMD EPYC).", "Our DFT code, r²SCAN single point with band energies (12 atoms, 128 k-points, bands at 4 k-points): 13 s on 4 vCPUs (AMD EPYC).", "Our DFT code, r²SCAN DFPT Γ-point phonons, permittivity and Born charges with their ground state (12 atoms, 90 k-points, further k-points of its own for the field's response): 91 s on 16 vCPUs (AMD EPYC).", "pydefect, finite-size charge corrections, 22 runs: 2 to 5 s each on 4 vCPUs, summing to 52 s.", "Its runs, timed or not, include those on the perfect crystal, and the semilocal search for the defect's structures."]}}